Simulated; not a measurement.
{"formula": "KCrO2", "space_group": "R-3m", "property": "lattice thermal conductivity", "of": {"temperature_K": 600}, "method": {"name": "the phonons' Boltzmann equation with three-phonon, four-phonon and isotope scattering but none by spins, and wave-like tunnelling between branches, on forces from r²SCAN+U", "program": "The DFT code, phono3py 4.13 and FourPhonon 1.3, with our own scripts for the force constants", "known_error": "In our test of r²SCAN near 300 K on 44 crystals that are bonded in three dimensions, it lay typically 13% above single crystals' measured values and 50% above polycrystals', and one in ten was off by a factor of 2. None of those was a metal or a magnet, or held hydrogen."}, "notes": ["The conductivity is a mean over directions, for the perfect lattice as it is at 0 K, whether or not that survives to this temperature.", "The force constants were fitted to the forces in 40 randomly displaced supercells, with Born charges found by perturbation theory with PBEsol+U, on the crystal as relaxed in that, with a U of 2.8 eV on Cr.", "The strongest bonds set the cubic forces' share, which says little of a loosely held atom.", "The carriers' medians are weighted by the heat that each mode carries, and that of the free path needn't be the product of the other two. These medians follow whichever modes still carry the heat, so more scattering can raise them.", "The carriers' speed along a direction is only its part that way, and the figures that name no direction are of the mean.", "Branches are counted from the lowest at each wavevector.", "The phonons' mesh has 3,969 wavevectors, and a listed mode's share of the heat is that of all its equivalent wavevectors together. The modes nearest Γ also stand for the longer waves that the mesh misses, so their shares, and those of the lowest frequencies, depend on the mesh.", "Tunnelling between branches is in the conductivity, and is left out of the shares of the heat and of the medians.", "The grains' walls are taken to scatter every phonon. The values by axis within one grain include tunnelling.", "The crystal is taken as perfectly ordered, and any mixing of its elements on one kind of site, as in a solid solution, would usually lower the conductivity, and greatly if their masses differ widely.", "The heat capacity and the diffusivity too are the vibrations' alone.", "Wavevectors q are in the reciprocal axes of the conventional cell.", "The remaining notes are on the crystal's structure and ground state.", "In our tests on oxides, the gap in r²SCAN with a U missed measured ones by 0.5 eV on average, and was about as often too wide as too narrow.", "r²SCAN+U can choose the wrong magnetic order, or give one to a crystal that really has none."], "caution": "The crystal's structure or ground state is in some doubt; see the notes after the results.", "values": {"conductivity_W_per_m_K": 10, "conductivity_by_axis_W_per_m_K": {"a": 12, "b": 12, "c": 6.1}, "isotopically_pure_conductivity_W_per_m_K": 10, "conductivity_in_100_nm_grains_W_per_m_K": 8.3, "conductivity_by_axis_within_one_100_nm_grain_W_per_m_K": {"a": 10, "b": 10, "c": 4.4}, "frequency_below_which_heat_is_carried_in_100_nm_grains_cm-1": {"50%": 167, "90%": 314}, "percent_of_heat_by_the_lowest_three_branches_in_100_nm_grains": 57, "lattice_thermal_diffusivity_mm2_per_s": 3.2, "isochoric_heat_capacity_MJ_per_m3_K": 3.23, "heat_carriers": {"median_free_path_nm": 9.0, "median_speed_km_per_s": 3.8, "median_lifetime_ps": 2.7, "percent_of_heat_capacity_that_carries_half_the_heat": 5.0}, "heat_carriers_along_the_best_direction": {"median_speed_km_per_s": 3.0, "median_lifetime_ps": 2.4, "percent_of_heat_capacity_that_carries_half_the_heat": 3.9}, "heat_carriers_along_the_worst_direction": {"median_speed_km_per_s": 3.0, "median_lifetime_ps": 5.0, "percent_of_heat_capacity_that_carries_half_the_heat": 0.52}, "frequency_below_which_heat_is_carried_cm-1": {"50%": 147, "90%": 298}, "percent_of_heat_by_frequency_cm-1": {"0 to 50": 14, "50 to 100": 17, "100 to 150": 20, "150 to 200": 17, "200 to 250": 13, "250 to 300": 9, "300 to 350": 4, "350 to 400": 1, "over 400": 5}, "percent_of_heat_by_branch": {"1": 18, "2": 22, "3": 24, "4": 12, "5": 12, "6": 8, "7 to 12": 5}, "modes_that_carry_the_most_heat": [{"branch": 3, "at": "q = (1/21, 0, 0)", "equivalent_wavevectors": 6, "frequency_cm-1": 50, "speed_km_per_s": 8.1, "lifetime_ps": 21, "percent_of_heat": 3.2}, {"branch": 2, "at": "q = (1/21, 0, 0)", "equivalent_wavevectors": 6, "frequency_cm-1": 28, "speed_km_per_s": 4.7, "lifetime_ps": 39, "percent_of_heat": 2.0}, {"branch": 1, "at": "q = (1/21, 0, 1/3)", "equivalent_wavevectors": 6, "frequency_cm-1": 35, "speed_km_per_s": 4.0, "lifetime_ps": 52, "percent_of_heat": 1.8}, {"branch": 2, "at": "q = (0, 1/21, 1/3)", "equivalent_wavevectors": 6, "frequency_cm-1": 44, "speed_km_per_s": 5.0, "lifetime_ps": 33, "percent_of_heat": 1.7}, {"branch": 2, "at": "q = (1/21, 0, 1/3)", "equivalent_wavevectors": 6, "frequency_cm-1": 42, "speed_km_per_s": 4.9, "lifetime_ps": 33, "percent_of_heat": 1.7}, {"branch": 3, "at": "q = (0, 0, 1/3)", "equivalent_wavevectors": 2, "frequency_cm-1": 48, "speed_km_per_s": 7.7, "lifetime_ps": 24, "percent_of_heat": 1.3}, {"branch": 3, "at": "q = (0, 1/21, 1/3)", "equivalent_wavevectors": 6, "frequency_cm-1": 61, "speed_km_per_s": 6.8, "lifetime_ps": 11, "percent_of_heat": 1.1}, {"branch": 3, "at": "q = (1/21, 1/21, 0)", "equivalent_wavevectors": 6, "frequency_cm-1": 84, "speed_km_per_s": 7.5, "lifetime_ps": 7.8, "percent_of_heat": 0.8}], "heat_capacity_weighted_anharmonic_linewidth_percent_of_frequency": 2.0, "cubic_forces_at_classical_thermal_displacements_percent_of_harmonic": 21, "four_phonon_percent_of_heat_carrying_phonons_scattering": 14, "tunnelling_percent_of_conductivity": 2}, "structure": {"cell": {"a": 3.055, "c": 17.85}, "sites": [["K", "3a", 0, 0, 0], ["Cr", "3b", 0, 0, 0.5], ["O", "6c", 0, 0, 0.2236]], "relaxed_in": "r²SCAN+U (U = 1 eV on Cr)", "starting_structure": "a measured one from the Crystallography Open Database"}, "ground_state": {"method": "r²SCAN+U", "program": "dft", "energy_above_hull_meV_per_atom": 0, "magnetic_order": "antiferromagnetic"}, "notes_on_the_results": {"notes": ["The forces are those of the antiferromagnetic state that was calculated, at 0 K. Its spins then have less symmetry than the crystal, so the fit averages the force constants over their domains, and misses the harmonic forces by 4.2%. Heat that the spins carry is left out, and so is their scattering of phonons. That scattering would lower the lattice's part, above all where the spins are disordered. In our test at 300 K, MnF₂, MnO and MnTe, and NiO and Fe₂O₃ with a U, came out at 0.7 to 1.4 times their measured conductivities, but Cr₂O₃ at 3.4 times.", "The conductivity would be 18% higher without four-phonon scattering, and 4% lower in the relaxation-time approximation.", "Our own correction for the longest sound waves, which phono3py's mesh samples poorly, gives 6% of the conductivity.", "By the fitted force constants, the lowest optical mode at Γ is 141 cm⁻¹, moving the atoms mostly perpendicular to c, with 68% of its kinetic energy on K and 26% on Cr; and the lowest mode of the waves that double the cell, at q = (0, 0, 3/2), is 84 cm⁻¹, moving the atoms mostly perpendicular to c, with 68% of its kinetic energy on Cr and 32% on O. A mode can be low because its atoms are heavy, so these shares needn't show which atom is held most loosely.", "A separate calculation of its harmonic spectrum, by frozen waves, found no imaginary mode at its own wavevectors.", "The remaining notes are on the crystal's structure and ground state.", "The lowest calculated mixture of competing phases rests on the fitted energy of Cr, with which that metal's compounds are usually off by 0.1 eV for each of its atoms, and seldom by over 0.3. Alloys and other metal-rich compounds of Cr are left out in r²SCAN+U, and one of them might lower the mixture."]}, "run_times": {"this_property": ["Drawing of randomly displaced supercells: 2 s on 4 vCPUs (AMD EPYC).", "r²SCAN+U single point, 44 runs (spin-polarised): from 11 s (64 atoms, 4 k-points) to 48 s (80 atoms, 12 k-points) on 16 vCPUs, summing to 14 min.", "PBEsol+U single point (16 atoms, 60 k-points, spin-polarised): 8 s on 4 vCPUs (AMD EPYC).", "PBEsol+U single point (16 atoms, 225 k-points, spin-polarised): 8 s on 16 vCPUs (AMD EPYC).", "PBEsol+U relaxation (16 atoms, 60 k-points, spin-polarised, 6 steps): 7 s on 16 vCPUs (AMD EPYC).", "PBEsol+U single point with band energies, 3 runs (16 atoms, 225 k-points, spin-polarised): from 11 s (bands at 26 k-points) to 14 s (bands at 111 k-points) on 16 vCPUs (AMD EPYC), summing to 37 s.", "PBEsol+U DFPT permittivity and Born charges with their ground state (16 atoms, 80 k-points, further k-points of its own for the field's response, spin-polarised): 24 s on 16 vCPUs (AMD EPYC).", "phono3py and FourPhonon, phonon Boltzmann transport with three-phonon scattering and randomly sampled four-phonon processes, after a fit of force constants to given forces (4 atoms, 3,969 three-phonon q-points): 4.8 min on 16 vCPUs (AMD EPYC).", "Together these used 5.3 vCPU-hours."]}}